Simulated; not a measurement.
{"material": "amorphous La₄₀Sr₃₆Zr₂₄ oxide", "nominal_atomic_percent": {"La": 16.39, "O": 59.02, "Sr": 14.75, "Zr": 9.84}, "how_its_cells_were_made": "The learned potential PET-MAD-S 1.6 cooled 6 melts of about 100 atoms (starting temperature 3900 to 4500 K) at 85 to 280 K/ps, with its pressure corrected to DFT's, to 45% of their starting temperature, and then to 300 K in a few ps. VASP, in r²SCAN+rVV10 without spin, then relaxed each glass's atoms and volume at 0 K. Springs kept the hot anions from pairing. So fast a quench leaves more disorder than a real glass has, and the composition may really crystallise or unmix.", "cell": "Number 5 of 6. One cell's values scatter about the glass's.", "atoms_in_the_cell": {"La": 16, "O": 59, "Sr": 15, "Zr": 10}, "structure": {"method": "A learned potential's quench, last relaxed in r²SCAN+rVV10 by our DFT code.", "cubic_cell_side_angstrom": 11.842, "positions_angstrom": {"La": [[6.96, 9.78, 4.76], [5.13, 3.98, 9.59], [1.69, 0.93, 0.97], [11.08, 3.02, 6.82], [9.93, 0.92, 3.97], [5.09, 3.61, 4.47], [4.35, 10.29, 0.72], [2.12, 0.89, 6.94], [8.14, 1.06, 10.27], [1.46, 8.28, 1.42], [6.3, 6.7, 6.79], [3.92, 6.94, 4.04], [0.86, 5.3, 10.22], [2.47, 4.44, 1.42], [9.96, 11.08, 7.47], [1.48, 10.09, 9.9]], "O": [[7.71, 10.62, 7.0], [6.85, 7.63, 2.3], [5.74, 1.79, 2.68], [6.0, 0.18, 9.04], [0.96, 3.04, 11.52], [5.8, 8.46, 11.82], [4.59, 2.32, 11.13], [11.21, 9.16, 8.25], [0.64, 3.53, 8.71], [0.39, 3.79, 2.68], [8.57, 7.76, 8.86], [5.66, 5.07, 2.48], [11.73, 0.89, 8.12], [7.21, 3.0, 10.4], [0.89, 6.04, 0.73], [3.04, 11.43, 8.58], [2.78, 4.78, 3.63], [0.37, 1.51, 5.06], [3.64, 6.89, 1.54], [5.31, 11.41, 5.89], [9.31, 10.6, 9.73], [0.79, 4.29, 5.67], [11.64, 8.96, 11.32], [10.46, 10.57, 5.08], [10.09, 2.48, 10.47], [6.22, 2.33, 6.25], [2.7, 2.18, 2.65], [8.84, 8.63, 11.73], [10.13, 6.86, 3.04], [2.3, 10.85, 5.73], [7.04, 11.13, 0.37], [2.76, 8.96, 11.49], [8.39, 7.91, 5.14], [0.26, 0.23, 11.01], [3.15, 2.43, 5.41], [2.36, 8.5, 8.46], [3.18, 11.73, 11.23], [8.41, 1.45, 7.77], [11.23, 7.72, 5.36], [11.42, 9.28, 2.49], [11.53, 0.59, 2.2], [5.77, 10.54, 2.69], [3.03, 5.3, 9.49], [8.78, 4.81, 0.93], [7.14, 4.78, 5.28], [7.72, 0.24, 4.23], [1.94, 7.91, 3.93], [5.23, 8.32, 5.37], [8.65, 1.41, 1.64], [3.63, 2.29, 8.46], [4.44, 5.5, 5.92], [5.66, 5.46, 11.34], [5.5, 8.11, 8.37], [6.81, 4.71, 8.07], [8.64, 9.9, 2.68], [2.6, 10.81, 2.14], [9.32, 2.77, 5.29], [10.71, 6.5, 10.05], [9.48, 4.53, 7.52]], "Sr": [[1.13, 8.77, 6.43], [4.03, 0.21, 3.93], [10.43, 10.75, 0.73], [0.34, 5.99, 3.95], [6.65, 3.4, 0.88], [8.07, 5.76, 3.31], [9.81, 6.92, 7.02], [4.14, 9.69, 7.15], [0.82, 10.86, 3.84], [10.46, 3.05, 1.1], [3.95, 7.44, 10.0], [8.61, 4.97, 9.87], [10.25, 6.73, 0.72], [7.04, 9.45, 9.56], [2.71, 4.36, 7.2]], "Zr": [[0.03, 1.93, 9.96], [7.46, 9.22, 1.17], [4.18, 0.88, 9.77], [10.07, 8.65, 3.98], [7.06, 0.38, 2.36], [1.52, 2.97, 4.16], [5.54, 6.61, 1.08], [10.15, 8.57, 9.89], [7.86, 3.52, 6.64], [6.62, 0.49, 7.06]]}}, "density": {"method": "The volume that VASP's r²SCAN+rVV10 gave after the learned potential's quench.", "known_error": "It was 4% from the measured density (root mean square) in 45 oxide glasses and dense films.", "g_per_cm3": 5.39}, "thermal_conductivity": {"method": "Calculated by the harmonic theory of Allen and Feldman, in r²SCAN+rVV10 without spin, by our plane-wave PAW DFT code. That relaxed the cell's atoms again at its volume, to 0.003 eV/Å, and found its force constants by perturbation theory, at 500 eV and Γ. They were interpolated to 4×4×4 wavevectors, with the long-ranged forces of the Born charges. A mode's diffusivity sums its couplings to the others by the heat flux, and we gave that sum's delta function a Gaussian's standard deviation of 0.83 meV, which is four spacings of the lower half of the modes. The modes have Bose–Einstein statistics, and the structure is frozen at every temperature. Anharmonicity, the long free paths of sound waves, any electrons' heat and a film's interfaces are left out.", "known_error": "It usually reads low, and it failed its check on films. For about 55 bulk oxide glasses at room temperature, it gave a median 0.8 of the measured value, and 0.65 to 1.1 for eight in ten. About a quarter of those were measured as diffusivities, which we multiplied by our own heat capacities. For 19 oxide and nitride films the median was 0.8 too, but that range was 0.5 to 1.6, and it predicted the changes between one laboratory's films no better than assuming none. In–Zn and In–Ga–Zn oxides read 0.45 to 0.75, and no oxide of Hf or Zr could be checked. Other temperatures are nearly unchecked, and the cold values can be much lower still, as Si₃N₄'s was at 100 K.", "cautions": ["Some of these results are doubtful; see the notes after them."], "at_300_k_w_per_m_k": 0.711, "along_x_y_and_z_at_300_k_w_per_m_k": [0.738, 0.689, 0.706], "by_temperature_w_per_m_k": {"100 K": 0.424, "150 K": 0.546, "200 K": 0.625, "250 K": 0.676, "300 K": 0.711, "400 K": 0.751, "500 K": 0.772, "600 K": 0.785}, "notes_on_the_results": {"cautions": ["In this cell, the Bragg reflections are near or over our limit for a glass, so there may be some crystalline order."]}}, "dielectric_response": {"method": "Perturbation theory in r²SCAN+rVV10 by our DFT code, on a shifted 2×2×2 mesh, with the ions' part from the harmonic modes at Γ. One soft mode can dominate that part in a cell.", "known_error": "These weren't themselves checked against measurements. In 356 oxide cells both constants were a median 2% above those of a method in VASP, whose static constant erred by about 25% against measured oxides. That one was 1.6 to 1.8 times too high for five of nine films with much La or Zr, and only 0.4 to 0.6 of the four highest measured constants, those of Nb₂O₅, SrTa₂O₆, LaLuO₃ and a bismuth borate.", "electronic_dielectric_constant": 3.92, "static_dielectric_constant": 23.3, "mean_born_charges_e": {"La": 4.02, "O": -2.49, "Sr": 2.47, "Zr": 4.56}}, "notes_on_the_results": {"remarks": ["1 of the 6 melts showed Bragg peaks at first, and ended amorphous only when cooled again, faster."]}, "run_times": ["r²SCAN+rVV10 relaxation, perturbation theory with a field and Allen–Feldman sums in our DFT code (100 atoms): 898 s on 16 vCPUs (AMD EPYC)."]}